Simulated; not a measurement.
{"formula": "As2O5", "space_group": "P4_12_12", "property": "point defect", "of": {"defect": "F on O's site", "site": ["O", "4a", 0.4444, 0.4444, 0]}, "method": {"name": "r²SCAN supercell at one k-point, searched from several starting structures in PBEsol, corrected for its size, and set against HSE06's band edges", "program": "VASP 6.6.1, with our DFT code for the band edges and the permittivity, and pydefect 0.10.1 for the correction"}, "notes": ["Charges from +1 to −1 were calculated, in a supercell of 84 atoms whose images lie 9.8 Å apart. There, at one mean-value k-point, away from Γ, VASP relaxed twelve defect structures with PBEsol, and then, with r²SCAN, the best at each charge that the defect held. A relaxation stops, often at its first step in the second functional, once it is predicted to gain under 4 meV more in the first or 8 meV in the second, and that gain is counted. One that runs out of steps may have up to 50 meV left. The size correction (after Kumagai and Oba) uses a static permittivity of 8.1 to 10.7 by axis. Of three sites it is on the one that is lowest at a charge of +1, by 0.45 and 0.84 eV in PBEsol. Its other charges were started only there, and on another site its levels may differ.", "The remaining notes are on the crystal's structure and ground state.", "A measured crystal that otherwise matches it is reported with a distortion to a lower symmetry, which the calculated one lacks.", "The gap in r²SCAN is typically 20 to 30% too narrow, by our tests."], "caution": "Some of these results are doubtful; see the notes after them.", "values": {"host_band_gap_eV": 3.69, "stable_charges": [1, 0], "further_charges_may_be_stable": true, "transition_levels": [{"charges": "+1/0", "above_valence_band_eV": null, "below_conduction_band_eV": null}], "formation_energy_with_fermi_level_at_valence_band_top_eV": {"+1": -2.01, "0": null, "-1": 4.86}, "formation_energy_with_fermi_level_in_mid_gap_eV": -0.17, "growth_for_these_energies": {"chemical_potentials_from_elements_at_0_K_eV": {"F": -2.49, "O": -1.03}, "in_equilibrium_with": ["solid AsO₂ from the Materials Project", "solid AsOF from Alexandria"]}, "unpaired_electrons": {"+1": 0, "0": 1}}, "structure": {"cell": {"a": 8.609, "c": 4.634}, "sites": [["As", "4a", 0.0978, 0.0978, 0], ["As", "4a", 0.7159, 0.7159, 0], ["O", "4a", 0.4444, 0.4444, 0], ["O", "8b", 0.0244, 0.7552, 0.6742], ["O", "8b", 0.1554, 0.264, 0.7692]], "relaxed_in": "r²SCAN", "starting_structure": "a measured one from the Crystallography Open Database"}, "ground_state": {"method": "r²SCAN", "program": "our DFT code", "energy_above_hull_meV_per_atom": 0, "magnetic_order": "none"}, "notes_on_the_results": {"notes": ["Aligned by the mean electrostatic potential, HSE06's valence-band top lies 0.91 eV below r²SCAN's, and its conduction-band bottom 0.38 eV above r²SCAN's, whose gap is 2.39 eV with the supercell's settings. Unless it is said below, a deep level stays put while those edges move, so its depth changes by that edge's shift.", "It isn't known whether the defect can turn negative.", "At a charge of +1, it has 2 As at 1.96 to 1.99 Å, where O had 2 As at 1.79 Å. At a charge of 0 the defect has the localised electron. 30% of its orbital is on one As, with 45% in all on four O nearby. The As's 5 bonds to O, of 1.76 to 1.83 Å, lengthen by between 0.00 and 0.11 Å, and its bond to F, of 1.96 Å, lengthens by 0.33 Å. Another bond of 1.99 Å, between one As and one F, shortens by 0.18 Å.", "At a charge of −1 it or the atoms near it can rearrange, but the best such structure that was found misses being stable by 0.11 eV where it comes nearest: it has 1 As at 1.78 Å, where O had 2 As at 1.79 Å (of which 1 As is now 2.39 Å away), and lies 0.4 Å off the site, and one O atom has moved 0.8 Å away from the defect's site.", "By these energies the crystal can't form from O₂ at 1000 K and 1 bar (−1.10 eV for O), so the growth that needs the least of that gas is taken, whether or not it is the best.", "The following capture's numbers are only for information, and aren't settled, since the energy of one of its two charges isn't. At a charge of 0 the defect can capture a hole from the valence-band top, which frees 3.07 eV. The atoms then move, by 2.5 amu^½ Å in mass-weighted distance, and give 1.40 eV to phonons, so the emission peaks at 1.66 eV. Of that relaxation, 0.34 eV is the correction for the cell's size, mostly for the ions' polarisation beyond it. The motion and its forces are only those within the cell. By the forces that set off that motion, the phonons' mean energy is 75 meV, and so the Huang–Rhys factor is 19. That makes the band 0.76 eV wide at half its height in the cold, and 0.81 eV at 300 K. The two states' parabolas cross 0.49 eV up, which is the classical barrier to capture without light. Any error in HSE06's gap passes into these energies.", "At a charge of −1 the extra electrons spread widely from each of the search's usual starting structures that settled in PBEsol, whose conduction band lies too low. So three distorted starting structures were relaxed again at a k-point where that band lies 0.88 eV higher. The lowest structure that kept those electrons localised was relaxed in r²SCAN at the usual k-point, and kept them there too.", "At a charge of 0 the electron is loosely trapped. In our tests such ones came out up to 1.1 eV deeper than in HSE06, so that charge's energy and levels aren't settled.", "These numbers aren't settled, and are only for information. With the Fermi level at the valence-band top, the formation energy came out at 1.06 eV at a charge of 0. A localised carrier's energy is from an orbital of the distorted cell without it, and moves with its band edge from r²SCAN to HSE06. Counted from the valence-band top, the runs put the level (+1/0) at 3.07 eV.", "With the Fermi level less than 2.01 eV above the valence-band top its energy is below zero, so it would form until it had pushed the Fermi level back.", "Only the nearest neighbours are listed, so longer bonds may be left out. HSE06 often makes so wide a gap too narrow, by a few tenths of an eV or, in the widest, by over 2 eV, so levels may lie further from one edge or both than is given, and one just inside the true gap may be missed. The edges' error also passes into the formation energies of charged states, and of those with a shallow or localised carrier."], "on_the_method": {"known_error": "Twenty donors' levels were 0.15 eV from measured ones on average, but the seven deeper than 0.1 eV were 0.4 off and the worst 1.4; formation energies were 0.5 eV off for Schottky and Frenkel pairs, nearly all in halides, and a like calculation of neutral oxygen vacancies was 0.8 eV off."}}, "run_times": {"this_property": ["Our DFT code, r²SCAN single point (28 atoms, 24 k-points): 13 s on 4 vCPUs (AMD EPYC).", "Our DFT code, HSE06 single point (28 atoms, 45 k-points): 75 s on 16 vCPUs (AMD EPYC).", "Our DFT code, r²SCAN single point with band energies (28 atoms, 64 k-points, bands at 4 k-points): 26 s on 4 vCPUs (AMD EPYC).", "Our DFT code, r²SCAN DFPT Γ-point phonons, permittivity and Born charges with their ground state (28 atoms, 54 k-points, further k-points of its own for the field's response): 1.9 min on 16 vCPUs (AMD EPYC).", "pydefect, finite-size charge corrections, 15 runs: 2 to 7 s each on 4 vCPUs (AMD EPYC), summing to 37 s.", "Its runs, timed or not, include those on the perfect crystal, and any on an element, but not those behind its hull of competing phases."]}}